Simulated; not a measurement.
{"formula": "Fe6NiPd5", "space_group": "Immm", "property": "Bader charges", "method": {"name": "r²SCAN, with Bader's analysis of the density", "program": "our DFT code", "known_error": "In our tests on over 100 crystals, our DFT code's and VASP's mean charges of an element differed by 0.01 e in the median, and by about 0.3 e at most, in perchlorates, where our DFT code's match a calculation with all the electrons."}, "notes": ["Sites are numbered by element in the order of the structure's list, and are given only where an element's atoms differ by 0.05 e or more.", "A Bader charge is not an oxidation state: in a salt it's usually smaller, and in an alloy it also counts how the atoms share the space.", "Our own script averages the atoms' charges, and gives any maximum of the density on a bond between two like atoms of a non-metal or metalloid to those atoms.", "Electrons between the atoms, as in an electride, count as an atom's unless the density has a maximum there.", "The remaining notes are on the crystal's structure and ground state.", "r²SCAN puts the magnetic metals Cr, Fe and Co too low in energy beside many of their compounds, so one that has been made can seem unstable, most of all where that element is among its competing phases.", "r²SCAN can give a metal moments that are too large, or that the real one lacks, and can choose the wrong order."], "values": {"mean_charges_e": {"Fe": 0.53, "Ni": -0.16, "Pd": -0.6}, "charges_of_unlike_sites_e": {"Pd1": -0.56, "Pd2": -0.65, "Pd3": -0.57}, "mean_basin_volumes_Å3": {"Fe": 11.1, "Ni": 12.2, "Pd": 16.1}}, "structure": {"cell": {"a": 3.771, "b": 7.458, "c": 11.333}, "sites": [["Fe", "4g", 0, 0.2448, 0], ["Fe", "8l", 0, 0.2534, 0.3368], ["Ni", "2b", 0, 0.5, 0.5], ["Pd", "2c", 0.5, 0.5, 0], ["Pd", "4i", 0, 0, 0.1621], ["Pd", "4j", 0.5, 0, 0.3321]], "relaxed_in": "r²SCAN", "starting_structure": "a calculated one from the Alexandria database"}, "ground_state": {"method": "r²SCAN", "program": "our DFT code", "energy_above_hull_meV_per_atom": 21, "magnetic_order": "ferromagnetic"}, "run_times": {"this_property": ["Our DFT code, r²SCAN single point with Bader charges (12 atoms, 540 k-points, spin-polarised): 49 s on 16 vCPUs (AMD EPYC)."]}}